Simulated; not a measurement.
{"formula": "NbW", "space_group": "Fd-3m", "property": "orbital make-up of the electronic states", "method": {"name": "r²SCAN, with Löwdin's projections of the states", "program": "our DFT code", "known_error": "In our tests on 61 crystals, our DFT code and VASP agreed within 0.05 eV on a centre and 1 point on a share nine times in ten, but another choice of orbitals often changes a share by 10 to 60% of itself, and typically moves a centre by 0.1 eV, or by 0.3 for an early metal's d and 0.7 for a metal's p."}, "notes": ["Our DFT code projects the states on free atoms' orbitals, made orthogonal by Löwdin's method, and our own script averages over energy, so counts and shares are approximate.", "A shell's centre is the mean energy of the middle 80% of its filled states, over all its element's atoms, and its marks are the means around their 10% and 90% points. Its count includes its share of the bonds, so a formally empty shell has one too.", "Energies are from the Fermi level, and states are counted down to −17 eV. A shell may have gaps between its marks, so its centre is a mean and needn't be a level. Weight in a distant band can pull a mark far out, and the centre too.", "Densities of states are of both spins, and are converged to about 5%, except beside narrow peaks and in dips. Those at the Fermi level are averaged over about 0.1 eV, so beside a steep edge they take in its tail.", "The rest of the states lies in shells that aren't named, such as most elements' outer s, or in no orbital, as between the atoms. Most metals' empty p shells aren't projected on, so their neighbours' counts and shares take in part of that weight.", "These states are calculated without spin–orbit coupling, which would split W 5d."], "values": {"filled_shells": {"Nb 4d": {"electrons_per_atom": 4.3, "centre_eV": -2.01, "lower_mark_eV": -4.2, "upper_mark_eV": -0.4}, "W 5d": {"electrons_per_atom": 4.9, "centre_eV": -2.19, "lower_mark_eV": -3.9, "upper_mark_eV": -0.6}}, "states_at_the_fermi_level_per_eV_per_atom": 0.65, "mean_states_per_eV_per_atom_in_ranges_from_the_fermi_level": {"−1.5 to 0 eV": 1.25, "−0.3 to 0 eV": 0.88, "0 to 0.3 eV": 0.5, "0 to 1.5 eV": 0.42}, "shares_at_the_fermi_level_percent": {"Nb 4d": 51, "W 5d": 32, "the rest": 17}, "states_at_the_fermi_level_per_eV_per_atom_of_its_element": {"Nb 4d": 0.66, "W 5d": 0.42}}, "structure": {"origin_choice": 2, "cell": {"a": 6.446}, "sites": [["Nb", "8a", 0.125, 0.125, 0.125], ["W", "8b", 0.375, 0.375, 0.375]], "relaxed_in": "r²SCAN", "starting_structure": "a calculated one from the Open Quantum Materials Database"}, "ground_state": {"method": "r²SCAN", "program": "our DFT code", "energy_above_hull_meV_per_atom": 0, "magnetic_order": "none"}, "notes_on_the_results": {"notes": ["Within 1.5 eV of the Fermi level the density of states, per eV and atom and averaged over about 0.1 eV, is highest (1.56) at −0.80 eV. It stays above half of that from −2.48 to −0.08 eV, which reaches beyond those 1.5 eV. Within 1.5 eV of the Fermi level it is lowest (0.31) at +1.05 eV."]}, "run_times": {"this_property": ["Our DFT code, r²SCAN single point with density of states (4 atoms, 10×10×10 k-mesh, 18×18×18 k-mesh for the density of states): 9 s on 4 vCPUs (AMD EPYC)."]}}